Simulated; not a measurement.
{"formula": "MgB4O7", "space_group": "Cmcm", "property": "relaxed structure and formation energy", "method": {"name": "r²SCAN", "program": "dft", "known_error": "On oxides and halides in our tests, it missed measured formation enthalpies by 0.07 eV per atom and volumes by 1% on average. Its competing phases and elements may have used any of our builds. Put on one zero, their energies agreed within 0.13 meV per atom in nine of ten, but about one magnetic run in fifty ended in another state."}, "notes": ["A learned potential took the relaxation's first steps, and DFT finished it. No distortion of lower symmetry was looked for, except any that an order of spins or orbitals brings, so the crystal may be unstable against one.", "The hull is built from a list of measured and predicted phases of these elements, in the same method. Most of those were relaxed by a learned potential and then loosely by DFT, which in a few left the potential's cell as it was.", "A label such as B1 counts that element's sites, in the structure's order.", "The formation energy is relative to hcp Mg, α-rhombohedral B and O₂ molecules.", "The gap in r²SCAN is typically 20 to 30% too narrow, by our tests."], "structure": {"cell": {"a": 10.817, "b": 6.512, "c": 5.138}, "sites": [["Mg", "4c", 0, 0.2305, 0.25], ["B", "8e", 0.2968, 0, 0], ["B", "8g", 0.1174, 0.8045, 0.25], ["O", "4c", 0, 0.9181, 0.25], ["O", "8g", 0.219, 0.9761, 0.25], ["O", "16h", 0.1282, 0.3181, 0.5202]], "relaxed_in": "r²SCAN", "before_relaxation": {"source": "a calculated one from the Alexandria database", "space_group": "Cmcm", "cell": {"a": 10.901, "b": 6.579, "c": 5.187}, "sites": [["Mg", "4c", 0, 0.2296, 0.25], ["B", "8e", 0.2969, 0, 0], ["B", "8g", 0.1175, 0.8034, 0.25], ["O", "4c", 0, 0.9168, 0.25], ["O", "8g", 0.219, 0.9755, 0.25], ["O", "16h", 0.1282, 0.3187, 0.5209]]}}, "values": {"formation_energy_eV_per_atom": -2.673, "energy_above_hull_meV_per_atom": 21, "cohesive_energy_eV_per_atom": 6.54, "band_gap_eV": 7.67, "gap_is_direct": false, "least_direct_gap_eV": 7.8, "density_g_per_cm3": 3.29, "volume_Å3_per_atom": 7.54, "magnetic_order": "none", "dimensions_of_bonding": 3, "is_polar": false, "nearest_neighbours_Å": {"B–O": 1.43, "Mg–O": 2.03}, "neighbours": {"Mg": "5 O (1 at 2.03 and 4 at 2.04 Å) [MgO₅ square pyramid; 2 more O at 2.75 Å]", "B1": "4 O (2 at 1.44 and 2 at 1.54 Å)", "B2": "4 O (2 at 1.43, 1 at 1.47 and 1 at 1.57 Å)", "O1": "2 B at 1.47 Å (120° apart) and 1 Mg at 2.03 Å", "O2": "3 B (2 at 1.54 and 1 at 1.57 Å)", "O3": "2 B at 1.43 and 1.44 Å (124° apart) and 1 Mg at 2.04 Å"}, "shortest_distances_of_other_pairs_Å": {"Mg–Mg": 3.95}, "lowest_mixture_of_other_formulas": [{"formula": "B2O3", "space_group": "P3_121", "share_of_atoms": 0.625, "formation_energy_eV_per_atom": -2.544, "structure_is_from": "the Materials Project"}, {"formula": "Mg2B2O5", "space_group": "P2_1/c", "share_of_atoms": 0.375, "formation_energy_eV_per_atom": -2.85, "structure_is_from": "the Materials Project"}], "energy_above_that_mixture_meV_per_atom": -14}, "notes_on_the_results": {"notes": ["Through its 5 O, Mg shares corners with 10 B. Through its 4 O, B1 shares corners with 2 Mg and 6 B (B–O–B 113 to 124°). Through its 4 O, B2 shares corners with 3 Mg and 5 B (B–O–B 117 to 124°).", "The crystal lies 21 meV per atom above another structure of this formula, one from the Materials Project in space group Pbca. That structure has a formation energy of −2.694 eV per atom and 9.8 Å³ per atom, and is listed with 96 atoms in its primitive cell. On its own mesh of k-points, that structure's gap is 6.5 eV in r²SCAN.", "The relaxed crystal is itself among the listed phases, one built by analogy.", "No moments survive from a start with parallel spins.", "The band gap is indirect, from a point near k = (0, 0, 0.31) to Γ. The least direct gap lies at Γ. Here k is in the reciprocal axes of the conventional cell."]}, "run_times": {"relaxation_and_ground_state": ["The learned potential PET-MAD, first guess at the structure, which DFT may not use (24 atoms): 12 s on 4 vCPUs (Intel Xeon).", "r²SCAN single point, 2 runs (24 atoms): 12 s (75 k-points, spin-polarised) and 16 s (216 k-points) on 4 vCPUs (AMD EPYC).", "r²SCAN relaxation (24 atoms, 75 k-points, 5 steps): 9 s on 16 vCPUs (AMD EPYC).", "r²SCAN single point with band energies (24 atoms, 75 k-points, bands at 71 k-points): 10 s on 16 vCPUs (AMD EPYC).", "r²SCAN single point with band energies (24 atoms, 75 k-points, bands at 11 k-points): 11 s on 4 vCPUs (AMD EPYC).", "Together these used 8.5 vCPU-minutes."]}}